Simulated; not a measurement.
{"formula": "Y4FeAu", "space_group": "C2/c", "property": "altermagnetism and spin splitting", "method": {"name": "r²SCAN", "program": "dft", "known_error": "Its classing of a given order agreed with a second analysis for all 137 antiferromagnets in our tests, so it is as sure as the calculated order and structure."}, "notes": ["The values leave out spin–orbit coupling.", "The remaining notes are on the crystal's structure and ground state.", "r²SCAN puts the magnetic metals Cr, Fe and Co too low in energy beside many of their compounds, so one that has been made can seem unstable, most of all where that element is among its competing phases.", "r²SCAN can give a metal moments that are too large, or that the real one lacks, and can choose the wrong order."], "structure": {"cell": {"a": 9.019, "b": 13.225, "c": 6.321, "beta": 122.23}, "sites": [["Y", "8f", 0.1219, 0.1752, 0.0975], ["Y", "8f", 0.2067, 0.4353, 0.2843], ["Fe", "4e", 0, 0.9994, 0.25], ["Au", "4e", 0, 0.6332, 0.25]], "relaxed_in": "r²SCAN", "starting_structure": "a calculated one from the Alexandria database"}, "values": {"is_altermagnet": false, "largest_spin_moment_within_a_sphere_μB": 2.38}, "ground_state": {"method": "r²SCAN", "program": "dft", "energy_above_hull_meV_per_atom": 125, "magnetic_order": "antiferromagnetic"}, "notes_on_the_results": {"notes": ["In the calculated order, spins are parallel out to 6.32 Å, and opposed in all of the Fe–Fe pairs at 7.66 Å and in all at 7.69 Å. The real crystal's pattern can be another.", "It isn't an altermagnet, since a translation takes one spin's atoms to the other's, which makes the two spins' bands the same at every k-point. None of the orders that were searched is one."]}}